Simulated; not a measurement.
{"formula": "SnGeO4", "space_group": "I4_1md", "property": "Seebeck coefficient against doping and temperature", "of": {"carriers": "electrons"}, "method": {"name": "Boltzmann equation at a constant relaxation time, on HSE06's bands with spin–orbit coupling, as our own script fitted them to its levels and r²SCAN's", "program": "The DFT code and BoltzTraP2 26.3.1"}, "notes": ["BoltzTraP2 interpolated the bands from 78 k-points that symmetry leaves distinct, and misses further points near the edges by about 1 meV.", "Each mass is that of one parabolic band with as many electrons and the same conductivity or Seebeck coefficient.", "The values without an axis are for grains of all orientations side by side.", "While one sign of carrier conducts, the coefficient depends on how the relaxation time changes with energy, and not on its length. The second set of values has scattering in proportion to the density of states, which in doped crystals missed measurements by more, nearly always falling short, and sometimes had the wrong sign.", "The highest power factor is sought among the dopings of 10¹⁷ to 10²¹ per cm³ that give the coefficient the carriers' own sign, and leave the Fermi level within 0.5 eV of the gap.", "Doping only moves the Fermi level in the static crystal's bands, which is crude at 10²¹ per cm³. Phonon drag and polarons are left out, and whether the crystal can be so doped or so heated isn't calculated.", "The remaining notes are on the crystal's structure and ground state.", "The gap of an oxide of Zn, Cd, In or tetravalent Sn in r²SCAN is often half the real one."], "caution": "Some of these results are doubtful; see the notes after them.", "values": {"net_doping_per_cm3": [1e+18, 1e+19, 1e+20, 1e+21], "seebeck_coefficient_microvolt_per_K": {"300 K": [-314, -137, -36, null], "600 K": [-404, -214, -70, null], "900 K": [-458, -264, -101, null]}, "seebeck_coefficient_with_scattering_by_density_of_states_microvolt_per_K": {"300 K": [-266, -100, -20, null], "600 K": [-355, -169, -41, null], "900 K": [-407, -215, -63, null]}, "seebeck_coefficient_by_axis_microvolt_per_K": {"a": {"300 K": [-314, -136, -36, null], "600 K": [-404, -214, -70, null], "900 K": [-458, -264, -101, null]}, "c": {"300 K": [-315, -137, -36, null], "600 K": [-405, -214, -70, null], "900 K": [-458, -264, -101, null]}}, "conductivity_over_relaxation_time_1e18_per_ohm_m_s": {"300 K": [0.11, 1.1, 10, null], "600 K": [0.11, 1.1, 9.9, null], "900 K": [0.11, 1.0, 9.8, null]}, "conductivity_over_relaxation_time_by_axis_1e18_per_ohm_m_s": {"a": {"300 K": [0.1, 1.0, 9.3, null], "600 K": [0.1, 0.99, 9.1, null], "900 K": [0.097, 0.97, 9.0, null]}, "c": {"300 K": [0.13, 1.3, 12, null], "600 K": [0.13, 1.2, 12, null], "900 K": [0.12, 1.2, 11, null]}}, "fermi_level_above_the_conduction_band_bottom_eV": {"300 K": [-0.03, 0.06, 0.3, null], "600 K": [-0.11, 0.02, 0.29, null], "900 K": [-0.22, -0.02, 0.28, null]}, "conductivity_mass_in_electron_masses": {"300 K": [0.25, 0.25, 0.28, null], "600 K": [0.26, 0.26, 0.28, null], "900 K": [0.27, 0.27, 0.29, null]}, "seebeck_mass_in_electron_masses": {"300 K": [0.25, 0.25, 0.26, null], "600 K": [0.25, 0.25, 0.26, null], "900 K": [0.25, 0.25, 0.26, null]}, "highest_power_factor_over_relaxation_time_1e10_W_per_m_K2_s": {"300 K": 2.1, "600 K": 5.7, "900 K": 10}, "doping_at_that_power_factor_per_cm3": {"300 K": 1e+19, "600 K": 3e+19, "900 K": 6e+19}, "seebeck_coefficient_at_that_power_factor_microvolt_per_K": {"300 K": -129, "600 K": -131, "900 K": -135}, "gap_of_these_bands_eV": 3.06}, "structure": {"cell": {"a": 6.506, "c": 6.074}, "sites": [["Sn", "4a", 0, 0, 0], ["Ge", "4a", 0, 0, 0.497], ["O", "8b", 0, 0.1902, 0.2671], ["O", "8b", 0, 0.1944, 0.7327]], "relaxed_in": "r²SCAN", "starting_structure": "a calculated one from the Alexandria database"}, "ground_state": {"method": "r²SCAN", "program": "dft", "energy_above_hull_meV_per_atom": 50, "magnetic_order": "none"}, "notes_on_the_results": {"notes": ["The bands are r²SCAN's, corrected by a fit to HSE06's own levels at 45 k-points. Near the edges the fit misses a point that is left out of it by about 3 meV, on average.", "The bands have a gap of 3.06 eV, against a gap of 1.93 eV in r²SCAN with spin–orbit coupling.", "Within 0.3 eV of their bottom, the conduction bands have minima at Γ (one valley).", "A null Seebeck coefficient at one doping is where the Fermi level would lie over 0.5 eV beyond the gap, which wasn't calculated."], "on_the_method": {"known_error": "In our only tests with gaps over 1 eV in r²SCAN, on three oxides and TiCoSb, whose gaps reach 2.2 eV, it fell short of all 14 measured coefficients, typically by a third."}}, "run_times": {"this_property": ["r²SCAN+SOC single point with band energies, 3 runs (12 atoms, 4×4×4 k-mesh): from 12 s (bands at 17 k-points) to 24 s (bands at 40 k-points) on 16 vCPUs (AMD EPYC), summing to 51 s.", "r²SCAN+SOC single point with band energies, 2 runs (12 atoms, 4×4×4 k-mesh): 28 s (bands at 6 k-points) and 48 s (bands at 4 k-points) on 4 vCPUs.", "Gaussian-process model of a hybrid's correction to the bands, 3 runs: 1 to 2 s each on 4 vCPUs (AMD EPYC), summing to 4 s.", "HSE06+SOC single point with band energies, 2 runs (12 atoms, 3×3×3 k-mesh, light settings): 2.0 min (bands at 17 k-points) and 2.3 min (bands at 22 k-points) on 16 vCPUs (AMD EPYC).", "BoltzTraP2, band interpolation and Boltzmann transport (12 atoms, 16 bands, 78 irreducible k-points): 10 s on 4 vCPUs (AMD EPYC).", "BoltzTraP2, band interpolation and search for valleys (12 atoms, 16 bands, 78 irreducible k-points): 3 s on 4 vCPUs (AMD EPYC).", "Together these used 88 vCPU-minutes."]}}